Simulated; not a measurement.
{"formula": "SrNbO2N", "space_group": "Ima2", "property": "Seebeck coefficient against doping and temperature", "of": {"carriers": "holes"}, "method": {"name": "Boltzmann equation at a constant relaxation time, on HSE06's bands with spin–orbit coupling, as our own script fitted them to its levels and r²SCAN's", "program": "The DFT code and BoltzTraP2 26.3.1", "known_error": "In our only tests with gaps over 1 eV in r²SCAN, on three oxides and TiCoSb, whose gaps reach 2.2 eV, it fell short of all 14 measured coefficients, typically by a third."}, "notes": ["BoltzTraP2 interpolated the bands from 472 k-points that symmetry leaves distinct, and misses further points near the edges by about 1 meV.", "Each mass is that of one parabolic band with as many holes and the same conductivity or Seebeck coefficient.", "While one sign of carrier conducts, the coefficient depends on how the relaxation time changes with energy, and not on its length. The second set of values has scattering in proportion to the density of states, which in doped crystals missed measurements by more, nearly always falling short, and sometimes had the wrong sign.", "Doping only moves the Fermi level in the static crystal's bands, which is crude at 10²¹ per cm³. Phonon drag and polarons are left out, and whether the crystal can be so doped or so heated isn't calculated.", "The remaining notes are on the crystal's structure and ground state.", "The gap in r²SCAN is typically 20 to 30% too narrow, by our tests."], "caution": "Some of these results are doubtful; see the notes after them.", "values": {"net_doping_per_cm3": [1e+18, 1e+19, 1e+20, 1e+21], "seebeck_coefficient_microvolt_per_K": {"300 K": [666, 468, 273, 104], "600 K": [743, 545, 348, 155], "900 K": [777, 578, 380, 182]}, "seebeck_coefficient_with_scattering_by_density_of_states_microvolt_per_K": {"300 K": [616, 418, 228, 88], "600 K": [724, 526, 331, 160], "900 K": [778, 580, 382, 194]}, "seebeck_coefficient_by_axis_microvolt_per_K": {"a": {"300 K": [634, 435, 236, 45], "600 K": [681, 483, 284, 83], "900 K": [729, 532, 335, 152]}, "b": {"300 K": [648, 450, 256, 83], "600 K": [715, 517, 319, 124], "900 K": [752, 553, 355, 160]}, "c": {"300 K": [669, 471, 276, 107], "600 K": [747, 549, 351, 158], "900 K": [779, 581, 382, 183]}}, "conductivity_over_relaxation_time_1e18_per_ohm_m_s": {"300 K": [0.023, 0.23, 2.2, 21], "600 K": [0.021, 0.21, 2.1, 20], "900 K": [0.02, 0.2, 2.0, 19]}, "conductivity_over_relaxation_time_by_axis_1e18_per_ohm_m_s": {"a": {"300 K": [0.002, 0.02, 0.19, 1.2], "600 K": [0.0012, 0.012, 0.12, 0.83], "900 K": [0.00089, 0.0089, 0.087, 0.67]}, "b": {"300 K": [0.006, 0.06, 0.58, 4.7], "600 K": [0.0046, 0.046, 0.46, 3.9], "900 K": [0.0039, 0.039, 0.38, 3.4]}, "c": {"300 K": [0.06, 0.6, 5.9, 57], "600 K": [0.057, 0.57, 5.7, 56], "900 K": [0.055, 0.55, 5.5, 54]}}, "fermi_level_below_the_valence_band_top_eV": {"300 K": [-0.14, -0.08, -0.01, 0.08], "600 K": [-0.33, -0.21, -0.08, 0.07], "900 K": [-0.53, -0.35, -0.17, 0.04]}, "conductivity_mass_in_electron_masses": {"300 K": [1.3, 1.3, 1.3, 1.3], "600 K": [1.3, 1.3, 1.3, 1.4], "900 K": [1.4, 1.4, 1.4, 1.4]}, "seebeck_mass_in_electron_masses": {"300 K": [3.8, 3.8, 3.8, 3.8], "600 K": [3.5, 3.5, 3.4, 3.2], "900 K": [3.0, 3.0, 3.0, 2.7]}, "highest_power_factor_over_relaxation_time_1e10_W_per_m_K2_s": {"300 K": 24, "600 K": 49, "900 K": 64}, "doping_at_that_power_factor_per_cm3": {"300 K": 6e+20, "600 K": 8e+20, "900 K": 1e+21}, "seebeck_coefficient_at_that_power_factor_microvolt_per_K": {"300 K": 141, "600 K": 170, "900 K": 182}, "gap_of_these_bands_eV": 2.61}, "structure": {"cell": {"a": 7.995, "b": 5.768, "c": 5.832}, "sites": [["Sr", "4a", 0, 0, 0], ["Nb", "4b", 0.25, 0.0134, 0.5003], ["O", "4a", 0, 0, 0.4517], ["O", "4b", 0.25, 0.7204, 0.6688], ["N", "4b", 0.25, 0.2218, 0.7397]], "relaxed_in": "r²SCAN", "starting_structure": "a calculated one from the Open Quantum Materials Database"}, "ground_state": {"method": "r²SCAN", "program": "dft", "energy_above_hull_meV_per_atom": 0, "magnetic_order": "none"}, "notes_on_the_results": {"notes": ["The bands are r²SCAN's, corrected by a fit to HSE06's own levels at 56 k-points. Near the edges the fit misses a point that is left out of it by about 1 meV, on average.", "The bands have a gap of 2.61 eV, against a gap of 1.88 eV in r²SCAN with spin–orbit coupling.", "Within 0.3 eV of their top, the valence bands have maxima at a point near k = (0, 0.17, 0) (2 valleys, in one spin–orbit branch) and at Γ (one valley, in one spin–orbit branch, 0.01 eV lower). Here k is in the reciprocal axes of the conventional cell. Valleys with a barrier of under 15 meV between them count as one. Where the coupling parts the spins, a valley that is named for a point may lie beside it.", "The values without an axis are for grains of all orientations side by side. It can conduct under 5% as well along a as it does at best, so the coefficient there is of little use.", "The highest power factor is sought among the dopings of 10¹⁷ to 10²¹ per cm³ that give the coefficient the carriers' own sign, and leave the Fermi level within 0.5 eV of the gap. At 900 K it is still rising at one of those limits."]}, "run_times": {"this_property": ["r²SCAN+SOC single point with band energies, 6 runs (10 atoms, 4×4×4 k-mesh): from 9 s (bands at 16 k-points) to 27 s (bands at 125 k-points) on 16 vCPUs (AMD EPYC), summing to 1.9 min.", "r²SCAN+SOC single point with band energies, 2 runs (10 atoms, 4×4×4 k-mesh): 16 s (bands at 4 k-points) and 18 s (bands at 8 k-points) on 4 vCPUs (AMD EPYC).", "Gaussian-process model of a hybrid's correction to the bands, 3 runs: 3 to 4 s each on 4 vCPUs (AMD EPYC), summing to 10 s.", "HSE06+SOC single point with band energies, 2 runs (10 atoms, 3×3×3 k-mesh, light settings): 63 s (bands at 20 k-points) and 88 s (bands at 28 k-points) on 16 vCPUs (AMD EPYC).", "BoltzTraP2, band interpolation and Boltzmann transport (10 atoms, 14 bands, 472 irreducible k-points): 10 s on 4 vCPUs (AMD EPYC).", "BoltzTraP2, band interpolation and search for valleys (10 atoms, 14 bands, 472 irreducible k-points): 5 s on 4 vCPUs (AMD EPYC).", "Together these used 74 vCPU-minutes."]}}